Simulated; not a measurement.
{"formula": "Y4Pd3Si", "space_group": "Pmm2", "property": "surface energy and work function", "of": {"face": "(0 0 1)", "terminations": ["Y, with Pd at 0.60 Å, Pd at 2.41 Å, Y at 3.01 Å, Y at 5.38 Å and Si at 6.02 Å beneath it as cut", "Y, with Pd at 0.68 Å beneath it as cut"]}, "method": {"name": "r²SCAN on a slab", "program": "dft", "known_error": "In our r²SCAN tests, work functions were 0.2 eV too low on average and up to 0.7 (37 faces of 16 crystals), and five elements' mean surface energies within 21% of measurement; compounds' are untested."}, "notes": ["The surface stress is rough: in our test on one face of a metal, it went from 0.8 to 1.9 N/m with the mesh and the thickness.", "The slab's two sides differ, so its energy and stress are their means, and any pair of numbers is in the order of the terminations.", "The slab is bare and stoichiometric. A learned potential (PET-OMat) chose its cut and starting positions, from which r²SCAN relaxed it, with its middle held. A reconstruction may have been missed, and no other thickness was tried."], "structure": {"cell": {"a": 3.937, "b": 4.28, "c": 10.692}, "sites": [["Y", "1a", 0, 0, 0], ["Y", "1b", 0, 0.5, 0.2764], ["Y", "1c", 0.5, 0, 0.4973], ["Y", "1d", 0.5, 0.5, 0.7787], ["Pd", "1a", 0, 0, 0.7223], ["Pd", "1b", 0, 0.5, 0.5534], ["Pd", "1c", 0.5, 0, 0.2128], ["Si", "1d", 0.5, 0.5, 0.0599]], "relaxed_in": "r²SCAN", "starting_structure": "a calculated one from the Alexandria database", "slab": {"atoms": 8, "thickness_A": 10.7, "surface_cell": {"a": 3.94, "b": 4.28, "gamma": 90.0}}}, "values": {"mean_surface_energy_J_per_m2": 0.98, "work_function_eV": [3.01, 3.11], "mean_tensile_surface_stress_averaged_over_directions_N_per_m": 1.4, "outer_atoms_move_out_from_slab_middle_A": [{"Y": -0.13}, {"Y": -0.04}]}, "ground_state": {"method": "r²SCAN", "program": "dft", "energy_above_hull_meV_per_atom": 21, "magnetic_order": "none"}, "notes_on_the_results": {"notes": ["The cut breaks 23.7 Y–Y (3.75 Å) and 11.9 Y–Pd (2.96 to 3.04 Å) bonds per nm², for the two new faces together.", "Another cut of this face gives 0.96 J/m², as the mean of its two sides."]}, "run_times": {"this_property": ["The learned potential PET-OMat, first guess at the structure, which DFT may not use (8 atoms): 8 s on 4 vCPUs (AMD EPYC).", "The learned potential PET-OMat, screening and relaxations of candidate slabs, 3 runs (at most 112 atoms): from 25 s (1 face) to 2.5 min (13 faces) on 16 vCPUs (Intel Xeon), summing to 3.8 min.", "r²SCAN relaxation in a fixed cell, 5 runs (cell with vacuum): from 12 s (8 atoms, 90 k-points, 4 steps) to 72 s (24 atoms, 40 k-points, 6 steps) on 16 vCPUs, summing to 3.9 min.", "r²SCAN single point, 2 runs (8 atoms, 182 k-points, cell with vacuum): 37 to 44 s each on 4 vCPUs (Intel Xeon).", "r²SCAN single point, 6 runs: from 12 s (8 atoms, 1,274 k-points) to 40 s (24 atoms, 84 k-points, cell with vacuum) on 16 vCPUs (AMD EPYC), summing to 2.6 min.", "Together these used 2.9 vCPU-hours.", "These runs were for 5 cuts of its faces together."]}}